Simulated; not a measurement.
{"formula": "NaEuTl2", "space_group": "Fm-3m", "property": "relaxed structure and formation energy", "method": {"name": "r²SCAN", "program": "our DFT code", "known_error": "On alloys and other crystals with few anions or none in our tests, it missed measured formation enthalpies by 0.05 eV per atom and volumes by 1.5% on average. Its competing phases and elements may have used any of our builds. Put on one zero, their energies agreed within 0.13 meV per atom in nine of ten, but about one magnetic run in fifty ended in another state."}, "notes": ["A learned potential took the relaxation's first steps, and DFT finished it. No distortion of lower symmetry was looked for, except any that an order of spins or orbitals brings, so the crystal may be unstable against one.", "The values with spin–orbit coupling rest on a further run, with no atom moved and the spins started along c. All the others leave it out. In our tests on six compounds, our DFT code and VASP differed by 0.01 eV per atom on average in the coupling's effect on the formation energy.", "The hull is built from a list of measured and predicted phases of these elements, in the same method. Most of those were relaxed by a learned potential and then loosely by DFT, which in a few left the potential's cell as it was.", "Without spin–orbit coupling, which lowers free atoms of Tl, Pb, Bi and Po, the cohesive energy is too high.", "The states at the Fermi level are averaged over about 0.1 eV.", "Our list of phases has no other structure of this formula, so none was compared.", "The relaxed crystal is itself among the listed phases, one from the Materials Project.", "r²SCAN puts Eu's filled 4f levels too high, which narrows the gap of a compound of divalent Eu or closes it, and its volume can be 5% too small.", "r²SCAN can choose the wrong magnetic order in a metal."], "caution": "Some of these results are doubtful; see the notes after them.", "structure": {"cell": {"a": 7.687}, "sites": [["Na", "4a", 0, 0, 0], ["Eu", "4b", 0.5, 0.5, 0.5], ["Tl", "8c", 0.25, 0.25, 0.25]], "relaxed_in": "r²SCAN", "before_relaxation": {"source": "a calculated one from the Materials Project", "space_group": "Fm-3m", "cell": {"a": 7.697}, "sites": [["Na", "4a", 0, 0, 0], ["Eu", "4b", 0.5, 0.5, 0.5], ["Tl", "8c", 0.25, 0.25, 0.25]]}}, "values": {"formation_energy_eV_per_atom": -0.36, "energy_above_hull_meV_per_atom": 0, "cohesive_energy_eV_per_atom": 2.22, "band_gap_eV": 0.0, "states_at_fermi_level_per_eV_per_atom": 0.56, "unenhanced_sommerfeld_coefficient_mJ_per_K2_per_mol_of_atoms": 1.31, "density_g_per_cm3": 8.54, "volume_Å3_per_atom": 28.39, "magnetic_order": "antiferromagnetic", "kind_of_order_is_decided_in_this_method": true, "net_moment_μB_per_formula_unit": 0.0, "formation_energy_with_spin_orbit_eV_per_atom": -0.411, "band_gap_with_spin_orbit_eV": 0.0, "states_at_fermi_level_with_spin_orbit_per_eV_per_atom": 0.66, "dimensions_of_bonding": 3, "is_polar": false, "nearest_neighbours_Å": {"Eu–Tl": 3.33, "Na–Tl": 3.33}, "neighbours": {"Na": "8 Tl at 3.33 Å and 6 Eu at 3.84 Å", "Eu": "8 Tl at 3.33 Å and 6 Na at 3.84 Å", "Tl": "4 Eu at 3.33 Å and 4 Na at 3.33 Å"}, "shortest_distances_of_other_pairs_Å": {"Tl–Tl": 3.84}, "lowest_mixture_of_other_formulas": [{"formula": "EuTl2", "space_group": "P6_3/mmc", "share_of_atoms": 0.375, "formation_energy_eV_per_atom": -0.437, "structure_is_from": "the Materials Project"}, {"formula": "Na2Tl", "space_group": "C222_1", "share_of_atoms": 0.375, "formation_energy_eV_per_atom": -0.142, "structure_is_from": "the Materials Project"}, {"formula": "EuTl", "space_group": "Pm-3m", "share_of_atoms": 0.25, "formation_energy_eV_per_atom": -0.531, "structure_is_from": "the Materials Project"}], "energy_above_that_mixture_meV_per_atom": -10}, "notes_on_the_results": {"notes": ["The formation energy is relative to bcc Na, distorted bcc Eu (antiferromagnetic in r²SCAN) and hcp Tl.", "In its magnetic order, a distortion strains the crystal by up to 0.6%, which is averaged out in the structure that is given."]}, "run_times": {"relaxation_and_ground_state": ["The learned potential PET-OMat, first guess at the structure, which DFT may not use (4 atoms): 6 s on 4 vCPUs (AMD EPYC).", "Our DFT code, r²SCAN single point, 8 runs (spin-polarised): from 5 s (4 atoms, 432 k-points, light settings) to 16 s (8 atoms, 392 k-points) on 4 vCPUs (Intel Xeon), summing to 69 s.", "Our DFT code, r²SCAN relaxation (4 atoms, 7×7×7 k-mesh, spin-polarised, 4 steps): 12 s on 4 vCPUs (Intel Xeon).", "Our DFT code, r²SCAN relaxation, 2 runs (spin-polarised, 4 steps): 9 s (8 atoms, 245 k-points) and 16 s (4 atoms, 12×12×12 k-mesh) on 16 vCPUs (Intel Xeon).", "Our DFT code, r²SCAN single point with band energies (8 atoms, 392 k-points, bands at 100 k-points, spin-polarised): 8 s on 16 vCPUs (AMD EPYC).", "Our DFT code, r²SCAN single point with density of states (8 atoms, 108 k-points, 864-point k-mesh for the density of states, spin-polarised): 22 s on 16 vCPUs (Intel Xeon).", "Our DFT code, r²SCAN+SOC single point with density of states (8 atoms, 108 k-points, 864-point k-mesh for the density of states): 42 s on 16 vCPUs (Intel Xeon).", "Together these used 32 vCPU-minutes."]}}